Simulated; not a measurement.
{"formula": "Sc5Ni6Al", "space_group": "Immm", "property": "orbital make-up of the electronic states", "method": {"name": "r²SCAN, with Löwdin's projections of the states", "program": "our DFT code", "known_error": "In our tests on 61 crystals, our DFT code and VASP agreed within 0.05 eV on a centre and 1 point on a share nine times in ten, but another choice of orbitals often changes a share by 10 to 60% of itself, and typically moves a centre by 0.1 eV, or by 0.3 for an early metal's d and 0.7 for a metal's p."}, "notes": ["Our DFT code projects the states on free atoms' orbitals, made orthogonal by Löwdin's method, and our own script averages over energy, so counts and shares are approximate.", "A shell's centre is the mean energy of the middle 80% of its filled states, over all its element's atoms, and its marks are the means around their 10% and 90% points. Its count includes its share of the bonds, so a formally empty shell has one too.", "Energies are from the Fermi level, and states are counted down to −12 eV, or −17 for Sc 3d and Al 3p. A shell may have gaps between its marks, so its centre is a mean and needn't be a level. Weight in a distant band can pull a mark far out, and the centre too.", "Densities of states are of both spins, and are converged to about 5%, except beside narrow peaks and in dips. Those at the Fermi level are averaged over about 0.1 eV, so beside a steep edge they take in its tail.", "The rest of the states lies in shells that aren't named, such as most elements' outer s, or in no orbital, as between the atoms. Most metals' empty p shells aren't projected on, so their neighbours' counts and shares take in part of that weight.", "The d shell of Sc is wide enough to take in part of the neighbours' states, so its weight in the filled states and at the Fermi level can be too high."], "values": {"filled_shells": {"Sc 3d": {"electrons_per_atom": 2.0, "centre_eV": -2.29, "lower_mark_eV": -4.0, "upper_mark_eV": -0.5}, "Ni 3d": {"electrons_per_atom": 8.9, "centre_eV": -2.13, "lower_mark_eV": -3.0, "upper_mark_eV": -1.2}, "Al 3p": {"electrons_per_atom": 2.7, "centre_eV": -3.32, "lower_mark_eV": -5.4, "upper_mark_eV": -0.7}}, "states_at_the_fermi_level_per_eV_per_atom": 0.6, "mean_states_per_eV_per_atom_in_ranges_from_the_fermi_level": {"−1.5 to 0 eV": 0.63, "−0.3 to 0 eV": 0.62, "0 to 0.3 eV": 0.63, "0 to 1.5 eV": 0.82}, "shares_at_the_fermi_level_percent": {"Ni 3d": 38, "Sc 3d": 34, "Al 3p": 6, "the rest": 22}, "states_at_the_fermi_level_per_eV_per_atom_of_its_element": {"Sc 3d": 0.49, "Ni 3d": 0.46, "Al 3p": 0.43}}, "structure": {"cell": {"a": 4.381, "b": 6.196, "c": 13.185}, "sites": [["Sc", "2a", 0, 0, 0], ["Sc", "4i", 0, 0, 0.3379], ["Sc", "4j", 0.5, 0, 0.1686], ["Ni", "4h", 0, 0.2454, 0.5], ["Ni", "8l", 0, 0.2555, 0.1616], ["Al", "2d", 0.5, 0, 0.5]], "relaxed_in": "r²SCAN", "starting_structure": "a calculated one from the Alexandria database"}, "ground_state": {"method": "r²SCAN", "program": "our DFT code", "energy_above_hull_meV_per_atom": 45, "magnetic_order": "none"}, "notes_on_the_results": {"notes": ["Within 1.5 eV of the Fermi level the density of states, per eV and atom and averaged over about 0.1 eV, is highest (1.26) at +1.25 eV. Within 1.5 eV of the Fermi level it is lowest (0.37) at −0.85 eV."]}, "run_times": {"this_property": ["Our DFT code, r²SCAN single point with density of states (12 atoms, 9×9×9 k-mesh, 16×16×16 k-mesh for the density of states): 69 s on 16 vCPUs (AMD EPYC)."]}}